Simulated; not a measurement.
{"formula": "MgV8O20", "space_group": "Pm", "property": "magnetic moments under pressure", "method": {"name": "r²SCAN+U+rVV10 (U = 1 eV on V), from cells of slightly less and more volume with the shape and atoms relaxed, at 0 K", "program": "dft", "known_error": "In our tests of r²SCAN on three strongly magnetic metals, the net moment's fall with pressure was within 12% of the measured one in two of them, but three times too small in YFe₂, and in 29 crystals whose d ln m/d ln V was 1 or more, another meta-GGA found no magnetic order in half, and typically differed by a factor of two in the rest."}, "notes": ["The remaining notes are on the crystal's structure and ground state.", "r²SCAN+U+rVV10 can choose the wrong magnetic order, or give one to a crystal that really has none.", "A U can give moments to a compound with one d electron that really has none, as it does the metal SrVO₃, and VO₂, whose ions really pair."], "caution": "Some of these results are doubtful; see the notes after them.", "structure": {"cell": {"a": 9.855, "b": 3.591, "c": 9.905, "beta": 88.71}, "sites": [["Mg", "1a", 0.0323, 0, 0.0374], ["V", "1a", 0.1274, 0, 0.7146], ["V", "1a", 0.3275, 0, 0.1156], ["V", "1a", 0.6292, 0, 0.1921], ["V", "1a", 0.8111, 0, 0.8066], ["V", "1b", 0.1837, 0.5, 0.3267], ["V", "1b", 0.3756, 0.5, 0.6906], ["V", "1b", 0.684, 0.5, 0.5959], ["V", "1b", 0.8717, 0.5, 0.2498], ["O", "1a", -0.0046, 0, 0.844], ["O", "1a", 0.0406, 0, 0.5839], ["O", "1a", 0.1832, 0, 0.256], ["O", "1a", 0.2322, 0, -0.0176], ["O", "1a", 0.3243, 0, 0.67], ["O", "1a", 0.497, 0, 0.0658], ["O", "1a", 0.5349, 0, 0.323], ["O", "1a", 0.6842, 0, 0.656], ["O", "1a", 0.751, 0, 0.9575], ["O", "1a", 0.8223, 0, 0.2532], ["O", "1b", 0.0123, 0.5, 0.3666], ["O", "1b", 0.1796, 0.5, 0.7439], ["O", "1b", 0.262, 0.5, 0.4645], ["O", "1b", 0.3234, 0.5, 0.1759], ["O", "1b", 0.4579, 0.5, 0.8247], ["O", "1b", 0.5106, 0.5, 0.5643], ["O", "1b", 0.6831, 0.5, 0.1734], ["O", "1b", 0.7598, 0.5, 0.4514], ["O", "1b", 0.8141, 0.5, 0.7432], ["O", "1b", 0.978, 0.5, 0.1057]], "relaxed_in": "r²SCAN+U+rVV10 (U = 1 eV on V)", "starting_structure": "a calculated one from the Materials Project"}, "values": {"log_moment_slope_with_log_volume": null, "hydrostatic_bulk_modulus_GPa": 45.2}, "ground_state": {"method": "r²SCAN+U+rVV10", "program": "dft", "energy_above_hull_meV_per_atom": 58, "magnetic_order": "ferromagnetic", "kind_of_order_is_decided_in_this_method": false}, "notes_on_the_results": {"notes": ["With 2% less and more volume (steps of 0.02 in ln V), and the shape and atoms relaxed, in the same magnetic order, the pressure changes by +1.06 and −0.75 GPa, which is a bulk modulus of 45.2 GPa. Each 1% of volume changes a by 0.07%, b by 0.09% and c by 0.84%, and the angles too.", "The integral of the spin density's size, which is 0.11 μB per atom, changes by +1.47% when squeezed and by −0.70% when stretched. Those make no single slope, as where the spin state changes. The squeezed side alone gives a d ln m/d ln V of −0.74 and the stretched side −0.35, and neither counts as a result.", "The remaining notes are on the crystal's structure and ground state.", "The crystal's relaxation moved far from the starting structure.", "The crystal's strongest bonds, judged by their lengths, formed layers before its relaxation, and now form a three-dimensional network.", "The magnetic order is undecided, since the lowest states are too close to rank with confidence.", "The ground state's Fermi level lies about 0.9 eV above a gap of about 1.3 eV, with 2 electrons between them for every 29 atoms.", "The crystal comes out as a metal with its U, which suits insulators: a U favours moments, and an order of charges or orbitals that would open a gap can be missed."]}, "run_times": {"this_property": ["r²SCAN+U+rVV10 relaxation in a fixed cell, 9 runs (29 atoms, 264 k-points, spin-polarised): from 2.2 min (2 steps) to 8.1 min (8 steps) on 16 vCPUs (AMD EPYC), summing to 49 min."]}}